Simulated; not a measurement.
{"subject": "A step of wet etching: the Si–O bond of Si(OSiH₃)F₂–OSiH₃, attacked in water by water, with 3 further water molecules", "context": "The cluster is a free molecule that stands for one site of SiO₂, with no lattice to hold it. The etchant is met in rinses and every aqueous bath. Clusters and etchants are crossed systematically, so this needn't be a workable etch, and one step's rate isn't a film's etch rate.", "cluster_smiles": "F[Si:1](F)(O[SiH3])[O:2][SiH3]", "etchant_smiles": "[OH2:3]", "numbered_atoms": "1 is the centre, 2 leaves it, and 3 or an atom like it attacks. Protons on N, O, S and halogens are free to move, so the names are of the starting forms.", "total_charge": 0, "method": {"search": "A learned potential (OrbMol-v2), with a correction for the solvent that we fitted to DFT, searched at random for the complexes, intermediates and saddles, with protons passing directly or by way of the other molecules. It kept only paths on which the named etchant breaks the named bond, though a water may bind the centre too, and which leave the cluster's other bonds whole. So an attack by another of the molecules, on another bond or on a capping group may be faster. Most of that search ran on a quicker network that we taught to copy the potential, which then refined the lowest. All structures are closed shells, so no path by way of radicals, or of the solid's own electrons and holes, was searched.", "structures_and_vibrations": "B3LYP-D4 in PySCF, in a C-PCM continuum of water with SMD's radii (but at least 2 Å for metals), then converged the lowest candidates, followed each saddle downhill to both its ends by relaxations in short steps, and gave the vibrations, by differences of its forces. Its basis is def2-SVP on H to F, and def2-TZVP on heavier atoms without the main groups' f functions, with diffuse functions on N, chalcogens and halogens. Every structure, vibration and energy here is from DFT or beyond. ", "energies": "Final energies are single points by PySCF, in the def2-TZVPD basis with density fitting, in SMD's continuum of water at 25 °C, with SMD18's radii for Br and I and at least 2 Å for each metal. Elements past Kr have def2's scalar-relativistic core potentials, and there is no other relativity, no spin–orbit coupling and no counterpoise correction. The second continuum is C-PCM, with 1.2 times the van der Waals radii (1.32 Å for H, and at least 2.4 Å for metals) and no surface tensions. The values in a vacuum are on the same structures. There most ions with two or more negative charges don't bind their last electrons, which only the basis holds in. CCSD(T) is a composite estimate of its basis limit in a vacuum, with ωB97M-V's solvation energy added: Hartree–Fock in quadruple zeta, MP2's correlation extrapolated from triple and quadruple zeta (both by PySCF), and Psi4's DLPNO-CCSD(T) less its local MP2 in triple zeta, with its normal cut-offs, but for a tight one on pairs and looser ones on triples. The bases are jun-cc-pV(n+d)Z for H, B to F and Al to Cl, cc-pwCVnZ for the d block, and aug-cc-pwCVnZ less its highest diffuse shell for the heavier p block, with core potentials from Cu on. The d block's outer cores and the heavier p block's d shells are correlated, and other cores are frozen. On 14 small reactions of ours, the local approximation was 0.014 eV (0.6% of their mean size) from canonical CCSD(T) on average, and at most 0.04 eV (3%), and bound every complex a little too weakly.", "charges_and_bond_orders": "Charges, Wiberg's bond orders (both in intrinsic atomic orbitals) and frontier levels are ωB97M-V's in SMD. Atoms are numbered by their lines in that point's own structure, and angles are in degrees.", "free_energies": "A free energy adds to each method's energy the zero-point and thermal terms of a rigid rotor and harmonic oscillator, with Grimme's free-rotor entropy for soft modes, at 1 mol/L. Each state is the lowest arrangement that was found for it, with no symmetry number or entropy of conformers, so values are for one bond. Changes of conformer and of hydrogen bonds, the moves of protons away from an intermediate's centre or within the reactants' and products' complexes, and a metal's uptake of water are all taken to be fast.", "barriers_and_rates": "The barrier is the largest rise in free energy along the path, from the separate reactants, their complex, or any intermediate that is reached before that rise's top. B3LYP-D4, with estimated thermal terms, judges which minima off the path are so reached. But where such a minimum seemed deep enough to raise the barrier, and its way in lay within about 30 kJ/mol of that top, ωB97M-V at 25 °C settles it for all methods. Every method's barrier is along the path that is lowest by ωB97M-V, which needn't be its own lowest. Rates are Eyring's, with no tunnelling or recrossing. The continuum is that of pure water at 25 °C at every temperature, which is a rough stand-in for a hot or concentrated bath, and its own entropy is counted in the energy. Bringing molecules together costs a gas's entropy here, so a barrier from the separate reactants probably grows too fast with temperature, by roughly 15 kJ/mol in 100 K, and these rates give no reliable activation energy."}, "known_errors": "These calculations missed their check against measurements, in every method. On 31 measured rates of molecules in water, ωB97M-V's barriers are 13 kJ/mol (17%) off on average, which is over a hundredfold in rate. It orders 49 of 53 clearly different pairs of molecules' rates rightly, but its differences are about as far off as the measured ones are large. Against 19 etch rates of Si, Ge and their compounds, each taken as one site's barrier, it's 27 kJ/mol (30%) off, and orders only 16 of 21 clear pairs rightly, so it doesn't predict selectivities. Its 22 activation energies are 30 kJ/mol (51%) too low on average. No molecule tested an oxidation, fluoride's attack on Si, or any bond of Si or Ge but Si–O, and nothing tested HfO₂, ZrO₂, a low-k film or any III–V compound but AlN. For Si–O bonds, ωB97M-V's barriers are 13 kJ/mol (19%) too high on average for four methylsiloxanes with H₃O⁺ and OH⁻, but 30 (30%) too low against six etch rates of silica. In our own tests, three new searches in place of the one, with an earlier and less thorough way of following them up, moved 102 barriers by 4 kJ/mol (6%) on average, 13 of them by over 10, and by at most 26. Converging and vibrating the structures again in a triple-zeta basis on every atom moved 21 smaller cases' barriers by 1.2 kJ/mol (1.4%) on average, and by at most 4. The forces leave out the grid's response. Adding it, on a finer grid, moved 34 structures' free energies by 0.3 kJ/mol on average (0.4% of a typical barrier), and by at most 3.", "separate_reactants": {"about": "The zero of every level is the cluster alone at 1 mol/L, and the etchant together with its waters at 13.8 mol/L, which is pure water's 55.3 shared among such clusters, each in the continuum.", "cluster": {"centre": "Si2", "centre's_charge": 2.09, "centre's_neighbours": [{"atoms": "Si2–O6", "group": "O(Si), which leaves", "length_ang": 1.59, "bond_order": 0.78, "charge": -1.02, "hydrogen_bonds_accepted": 0}, {"atoms": "Si2–F1", "group": "F", "length_ang": 1.597, "bond_order": 0.64, "charge": -0.58, "hydrogen_bonds_accepted": 0, "angle_from_the_leaving_atom": 109}, {"atoms": "Si2–F3", "group": "F", "length_ang": 1.596, "bond_order": 0.64, "charge": -0.58, "hydrogen_bonds_accepted": 0, "angle_from_the_leaving_atom": 109}, {"atoms": "Si2–O4", "group": "O(Si)", "length_ang": 1.589, "bond_order": 0.78, "charge": -1.02, "hydrogen_bonds_accepted": 0, "angle_from_the_leaving_atom": 115}], "highest_filled_eV": -11.351, "lowest_empty_eV": 0.655, "imaginary_modes_counted_as_real_per_cm": ["36i"]}, "etchant_with_its_waters": {"molecules": "4 H₂O", "highest_filled_eV": -11.552}}, "mechanism": "associative: the centre takes a new group, and the bond breaks afterwards", "lowest_path_found": [{"point": "the reactants' complex", "molecules": "Si₃H₆O₂F₂ + 4 H₂O", "free_energy_at_25_C_kJ_per_mol": {"ωB97M-V": 23.1, "PBE0-D3(BJ)": 27.3, "r²SCAN-D4": 21.6, "LC-ωPBE-D3(BJ)": 26.6, "CCSD(T)": 27.6, "ωB97M-V in C-PCM": 26.2}, "energy_without_thermal_terms_by_ωB97M-V_kJ_per_mol": -29.4, "centre": "Si2", "centre's_charge": 2.06, "centre's_neighbours": [{"atoms": "Si2–O6", "group": "O(Si), which leaves", "length_ang": 1.594, "bond_order": 0.77, "charge": -1.01, "hydrogen_bonds_accepted": 0}, {"atoms": "Si2–F1", "group": "F", "length_ang": 1.601, "bond_order": 0.64, "charge": -0.58, "hydrogen_bonds_accepted": 0, "angle_from_the_leaving_atom": 107}, {"atoms": "Si2–F3", "group": "F", "length_ang": 1.595, "bond_order": 0.64, "charge": -0.57, "hydrogen_bonds_accepted": 0, "angle_from_the_leaving_atom": 111}, {"atoms": "Si2–O4", "group": "O(Si)", "length_ang": 1.593, "bond_order": 0.77, "charge": -1.01, "hydrogen_bonds_accepted": 0, "angle_from_the_leaving_atom": 116}]}, {"point": "saddle 1", "what": "Between the two ends of its descents, Si2–O10 forms.", "unstable_mode_per_cm": "166i", "that_mode_mostly_changes": ["Si2–O10"], "free_energy_at_25_C_kJ_per_mol": {"ωB97M-V": 38.6, "PBE0-D3(BJ)": 44.6, "r²SCAN-D4": 38.7, "LC-ωPBE-D3(BJ)": 41.9, "CCSD(T)": 48.4, "ωB97M-V in C-PCM": 41.9}, "energy_without_thermal_terms_by_ωB97M-V_kJ_per_mol": -16.8, "centre": "Si2", "centre's_charge": 2.01, "centre's_neighbours": [{"atoms": "Si2–O6", "group": "O(Si), which leaves", "length_ang": 1.621, "bond_order": 0.73, "charge": -1.01, "hydrogen_bonds_accepted": 1}, {"atoms": "Si2–F1", "group": "F", "length_ang": 1.604, "bond_order": 0.64, "charge": -0.57, "hydrogen_bonds_accepted": 0, "angle_from_the_leaving_atom": 117}, {"atoms": "Si2–F3", "group": "F", "length_ang": 1.635, "bond_order": 0.59, "charge": -0.6, "hydrogen_bonds_accepted": 0, "angle_from_the_leaving_atom": 99}, {"atoms": "Si2–O4", "group": "O(Si)", "length_ang": 1.608, "bond_order": 0.75, "charge": -1.01, "hydrogen_bonds_accepted": 0, "angle_from_the_leaving_atom": 119}, {"atoms": "Si2–O10", "group": "OH₂", "length_ang": 2.319, "bond_order": 0.2, "charge": -0.74, "hydrogen_bonds_accepted": 0, "angle_from_the_leaving_atom": 81}]}, {"point": "intermediate 1", "what": "an adduct", "molecules": "Si₃H₈O₃F₂ + 3 H₂O", "free_energy_at_25_C_kJ_per_mol": {"ωB97M-V": 25.6, "PBE0-D3(BJ)": 28.8, "r²SCAN-D4": 22.1, "LC-ωPBE-D3(BJ)": 26.5, "CCSD(T)": 34.6, "ωB97M-V in C-PCM": 32.0}, "energy_without_thermal_terms_by_ωB97M-V_kJ_per_mol": -33.6, "centre": "Si2", "centre's_charge": 1.97, "centre's_neighbours": [{"atoms": "Si2–O6", "group": "O(Si), which leaves", "length_ang": 1.644, "bond_order": 0.7, "charge": -1.02, "hydrogen_bonds_accepted": 0}, {"atoms": "Si2–F1", "group": "F", "length_ang": 1.698, "bond_order": 0.52, "charge": -0.62, "hydrogen_bonds_accepted": 0, "angle_from_the_leaving_atom": 94}, {"atoms": "Si2–F3", "group": "F", "length_ang": 1.631, "bond_order": 0.6, "charge": -0.59, "hydrogen_bonds_accepted": 0, "angle_from_the_leaving_atom": 121}, {"atoms": "Si2–O4", "group": "O(Si)", "length_ang": 1.644, "bond_order": 0.7, "charge": -1.02, "hydrogen_bonds_accepted": 0, "angle_from_the_leaving_atom": 121}, {"atoms": "Si2–O10", "group": "OH₂", "length_ang": 1.871, "bond_order": 0.42, "charge": -0.72, "hydrogen_bonds_accepted": 0, "angle_from_the_leaving_atom": 87}], "imaginary_modes_counted_as_real_per_cm": ["32i"]}, {"point": "saddle 2", "what": "Between the two ends of its descents, H24 moves from O11 to O10.", "unstable_mode_per_cm": "293i", "that_mode_mostly_changes": ["O11–H24", "O10–H24"], "free_energy_at_25_C_kJ_per_mol": {"ωB97M-V": 28.7, "PBE0-D3(BJ)": 29.4, "r²SCAN-D4": 17.6, "LC-ωPBE-D3(BJ)": 27.5, "CCSD(T)": 42.5, "ωB97M-V in C-PCM": 40.9}, "energy_without_thermal_terms_by_ωB97M-V_kJ_per_mol": -19.0, "note": "By ωB97M-V, with the thermal terms, it lies under a neighbouring minimum, and so is no barrier from that side.", "centre": "Si2", "centre's_charge": 1.95, "centre's_neighbours": [{"atoms": "Si2–O6", "group": "O(Si), which leaves", "length_ang": 1.659, "bond_order": 0.69, "charge": -1.02, "hydrogen_bonds_accepted": 0}, {"atoms": "Si2–F1", "group": "F", "length_ang": 1.731, "bond_order": 0.47, "charge": -0.64, "hydrogen_bonds_accepted": 0, "angle_from_the_leaving_atom": 91}, {"atoms": "Si2–F3", "group": "F", "length_ang": 1.713, "bond_order": 0.48, "charge": -0.62, "hydrogen_bonds_accepted": 1, "angle_from_the_leaving_atom": 91}, {"atoms": "Si2–O4", "group": "O(Si)", "length_ang": 1.659, "bond_order": 0.69, "charge": -1.02, "hydrogen_bonds_accepted": 0, "angle_from_the_leaving_atom": 120}, {"atoms": "Si2–O11", "group": "OH", "length_ang": 1.697, "bond_order": 0.63, "charge": -0.8, "hydrogen_bonds_accepted": 1, "angle_from_the_leaving_atom": 120}], "other_changing_bonds": [{"atoms": "O10–H24", "length_ang": 1.155, "bond_order": 0.47}, {"atoms": "O11–H24", "length_ang": 1.265, "bond_order": 0.36}], "other_imaginary_modes_counted_as_real_per_cm": ["56i", "4i"]}, {"point": "intermediate 2", "what": "an adduct", "molecules": "Si₃H₇O₃F₂⁻ + H₃O⁺ + 2 H₂O", "free_energy_at_25_C_kJ_per_mol": {"ωB97M-V": 34.2, "PBE0-D3(BJ)": 35.7, "r²SCAN-D4": 25.0, "LC-ωPBE-D3(BJ)": 35.1, "CCSD(T)": 48.2, "ωB97M-V in C-PCM": 48.6}, "energy_without_thermal_terms_by_ωB97M-V_kJ_per_mol": -32.7, "centre": "Si2", "centre's_charge": 1.94, "centre's_neighbours": [{"atoms": "Si2–O6", "group": "O(Si), which leaves", "length_ang": 1.676, "bond_order": 0.65, "charge": -1.01, "hydrogen_bonds_accepted": 1}, {"atoms": "Si2–F1", "group": "F", "length_ang": 1.736, "bond_order": 0.47, "charge": -0.63, "hydrogen_bonds_accepted": 0, "angle_from_the_leaving_atom": 91}, {"atoms": "Si2–F3", "group": "F", "length_ang": 1.711, "bond_order": 0.48, "charge": -0.62, "hydrogen_bonds_accepted": 1, "angle_from_the_leaving_atom": 90}, {"atoms": "Si2–O4", "group": "O(Si)", "length_ang": 1.657, "bond_order": 0.7, "charge": -1.02, "hydrogen_bonds_accepted": 0, "angle_from_the_leaving_atom": 120}, {"atoms": "Si2–O8", "group": "OH", "length_ang": 1.692, "bond_order": 0.66, "charge": -0.85, "hydrogen_bonds_accepted": 1, "angle_from_the_leaving_atom": 118}]}, {"point": "saddle 3", "what": "Between the two ends of its descents, H18 moves from O10 to O6.", "unstable_mode_per_cm": "484i", "that_mode_mostly_changes": ["O6–H18", "O10–H18"], "free_energy_at_25_C_kJ_per_mol": {"ωB97M-V": 42.6, "PBE0-D3(BJ)": 39.7, "r²SCAN-D4": 32.0, "LC-ωPBE-D3(BJ)": 38.3, "CCSD(T)": 56.7, "ωB97M-V in C-PCM": 48.2}, "energy_without_thermal_terms_by_ωB97M-V_kJ_per_mol": -13.8, "centre": "Si2", "centre's_charge": 1.97, "centre's_neighbours": [{"atoms": "Si2–O6", "group": "OH(Si), which leaves", "length_ang": 1.816, "bond_order": 0.46, "charge": -0.91, "hydrogen_bonds_accepted": 0}, {"atoms": "Si2–F1", "group": "F", "length_ang": 1.635, "bond_order": 0.6, "charge": -0.6, "hydrogen_bonds_accepted": 0, "angle_from_the_leaving_atom": 88}, {"atoms": "Si2–F3", "group": "F", "length_ang": 1.7, "bond_order": 0.52, "charge": -0.63, "hydrogen_bonds_accepted": 0, "angle_from_the_leaving_atom": 179}, {"atoms": "Si2–O4", "group": "O(Si)", "length_ang": 1.653, "bond_order": 0.67, "charge": -1.01, "hydrogen_bonds_accepted": 0, "angle_from_the_leaving_atom": 88}, {"atoms": "Si2–O8", "group": "OH", "length_ang": 1.667, "bond_order": 0.7, "charge": -0.88, "hydrogen_bonds_accepted": 1, "angle_from_the_leaving_atom": 88}], "other_changing_bonds": [{"atoms": "O6–H18", "length_ang": 1.204, "bond_order": 0.41}, {"atoms": "O10–H18", "length_ang": 1.208, "bond_order": 0.42}]}, {"point": "intermediate 3", "what": "an adduct", "molecules": "Si₃H₈O₃F₂ + 3 H₂O", "free_energy_at_25_C_kJ_per_mol": {"ωB97M-V": 41.1, "PBE0-D3(BJ)": 41.2, "r²SCAN-D4": 35.7, "LC-ωPBE-D3(BJ)": 38.8, "CCSD(T)": 52.5, "ωB97M-V in C-PCM": 44.2}, "energy_without_thermal_terms_by_ωB97M-V_kJ_per_mol": -17.5, "centre": "Si2", "centre's_charge": 1.98, "centre's_neighbours": [{"atoms": "Si2–O6", "group": "OH(Si), which leaves", "length_ang": 1.864, "bond_order": 0.41, "charge": -0.85, "hydrogen_bonds_accepted": 0}, {"atoms": "Si2–F1", "group": "F", "length_ang": 1.628, "bond_order": 0.6, "charge": -0.59, "hydrogen_bonds_accepted": 0, "angle_from_the_leaving_atom": 87}, {"atoms": "Si2–F3", "group": "F", "length_ang": 1.686, "bond_order": 0.54, "charge": -0.62, "hydrogen_bonds_accepted": 0, "angle_from_the_leaving_atom": 179}, {"atoms": "Si2–O4", "group": "O(Si)", "length_ang": 1.646, "bond_order": 0.68, "charge": -1.02, "hydrogen_bonds_accepted": 0, "angle_from_the_leaving_atom": 86}, {"atoms": "Si2–O8", "group": "OH", "length_ang": 1.66, "bond_order": 0.71, "charge": -0.88, "hydrogen_bonds_accepted": 1, "angle_from_the_leaving_atom": 87}]}, {"point": "saddle 4", "what": "Between the two ends of its descents, Si2–O6 breaks.", "unstable_mode_per_cm": "148i", "that_mode_mostly_changes": ["Si2–O6"], "free_energy_at_25_C_kJ_per_mol": {"ωB97M-V": 43.2, "PBE0-D3(BJ)": 48.3, "r²SCAN-D4": 41.7, "LC-ωPBE-D3(BJ)": 47.8, "CCSD(T)": 52.7, "ωB97M-V in C-PCM": 47.8}, "energy_without_thermal_terms_by_ωB97M-V_kJ_per_mol": -12.4, "centre": "Si2", "centre's_charge": 2.0, "centre's_neighbours": [{"atoms": "Si2–O6", "group": "OH(Si), which leaves", "length_ang": 2.248, "bond_order": 0.22, "charge": -0.86, "hydrogen_bonds_accepted": 0}, {"atoms": "Si2–F1", "group": "F", "length_ang": 1.642, "bond_order": 0.57, "charge": -0.61, "hydrogen_bonds_accepted": 0, "angle_from_the_leaving_atom": 175}, {"atoms": "Si2–F3", "group": "F", "length_ang": 1.619, "bond_order": 0.6, "charge": -0.57, "hydrogen_bonds_accepted": 1, "angle_from_the_leaving_atom": 80}, {"atoms": "Si2–O4", "group": "O(Si)", "length_ang": 1.623, "bond_order": 0.71, "charge": -1.01, "hydrogen_bonds_accepted": 0, "angle_from_the_leaving_atom": 80}, {"atoms": "Si2–O10", "group": "OH", "length_ang": 1.611, "bond_order": 0.82, "charge": -0.92, "hydrogen_bonds_accepted": 0, "angle_from_the_leaving_atom": 86}]}, {"point": "the products' complex", "molecules": "Si₂H₄O₂F₂ + SiH₄O + 3 H₂O", "free_energy_at_25_C_kJ_per_mol": {"ωB97M-V": 27.4, "PBE0-D3(BJ)": 23.1, "r²SCAN-D4": 20.1, "LC-ωPBE-D3(BJ)": 26.3, "CCSD(T)": 34.4, "ωB97M-V in C-PCM": 32.1}, "energy_without_thermal_terms_by_ωB97M-V_kJ_per_mol": -23.8, "centre": "Si2", "centre's_charge": 2.06, "centre's_neighbours": [{"atoms": "Si2–O6", "group": "OH(Si), which leaves", "length_ang": 3.668, "bond_order": 0, "charge": -0.9, "hydrogen_bonds_accepted": 1}, {"atoms": "Si2–F1", "group": "F", "length_ang": 1.601, "bond_order": 0.64, "charge": -0.58, "hydrogen_bonds_accepted": 0}, {"atoms": "Si2–F3", "group": "F", "length_ang": 1.6, "bond_order": 0.63, "charge": -0.57, "hydrogen_bonds_accepted": 0}, {"atoms": "Si2–O4", "group": "O(Si)", "length_ang": 1.588, "bond_order": 0.77, "charge": -1.02, "hydrogen_bonds_accepted": 0}, {"atoms": "Si2–O11", "group": "OH", "length_ang": 1.602, "bond_order": 0.82, "charge": -0.92, "hydrogen_bonds_accepted": 1}]}], "barrier": {"at_25_C_kJ_per_mol": {"ωB97M-V": 43.2, "PBE0-D3(BJ)": 48.3, "r²SCAN-D4": 41.7, "LC-ωPBE-D3(BJ)": 47.8, "CCSD(T)": 56.7, "ωB97M-V in C-PCM": 48.6}, "range_over_the_methods_kJ_per_mol": 15.0, "that_range_as_percent_of_ωB97M-V's_barrier": 35, "by_ωB97M-V_it_runs": "from the separate reactants to saddle 4", "its_parts_by_ωB97M-V_kJ_per_mol": {"energy_in_a_vacuum": 2.9, "the_continuum": -15.3, "zero_point_energy": 6.4, "thermal_enthalpy": -1.7, "minus_T_times_entropy": 50.9}, "the_same_rise_by_the_structures'_B3LYP-D4_kJ_per_mol": 48.9}, "rates": [{"celsius": 25, "barrier_by_ωB97M-V_kJ_per_mol": 43.2, "log10_of_the_rate_per_second_in_pure_water": {"ωB97M-V": 5.2, "PBE0-D3(BJ)": 4.3, "r²SCAN-D4": 5.5, "LC-ωPBE-D3(BJ)": 4.4, "CCSD(T)": 2.9, "ωB97M-V in C-PCM": 4.3}}, {"celsius": 80, "barrier_by_ωB97M-V_kJ_per_mol": 53.5, "log10_of_the_rate_per_second_in_pure_water": {"ωB97M-V": 5.0, "PBE0-D3(BJ)": 4.3, "r²SCAN-D4": 5.3, "LC-ωPBE-D3(BJ)": 4.4, "CCSD(T)": 2.9, "ωB97M-V in C-PCM": 4.1}}, {"celsius": 160, "barrier_by_ωB97M-V_kJ_per_mol": 69.2, "log10_of_the_rate_per_second_in_pure_water": {"ωB97M-V": 4.6, "PBE0-D3(BJ)": 4.4, "r²SCAN-D4": 5.2, "LC-ωPBE-D3(BJ)": 4.4, "CCSD(T)": 2.9, "ωB97M-V in C-PCM": 3.9}}], "another_path": {"mechanism": "associative: the centre takes a new group, and the bond breaks afterwards", "points": ["the reactants' complex", "saddle 1", "intermediate 1", "saddle 2", "intermediate 2", {"point": "saddle 5", "what": "Between the two ends of its descents, Si2–O6 breaks and H23 moves from O9 to O6.", "unstable_mode_per_cm": "436i", "that_mode_mostly_changes": ["O9–H23", "O6–H23"], "free_energy_at_25_C_kJ_per_mol": {"ωB97M-V": 45.4, "PBE0-D3(BJ)": 45.7, "r²SCAN-D4": 38.4, "LC-ωPBE-D3(BJ)": 43.6, "CCSD(T)": 57.7, "ωB97M-V in C-PCM": 57.0}, "energy_without_thermal_terms_by_ωB97M-V_kJ_per_mol": -4.5, "centre": "Si2", "centre's_charge": 1.97, "centre's_neighbours": [{"atoms": "Si2–O6", "group": "OH(Si), which leaves", "length_ang": 1.917, "bond_order": 0.39, "charge": -0.9, "hydrogen_bonds_accepted": 0}, {"atoms": "Si2–F1", "group": "F", "length_ang": 1.677, "bond_order": 0.53, "charge": -0.64, "hydrogen_bonds_accepted": 0, "angle_from_the_leaving_atom": 175}, {"atoms": "Si2–F3", "group": "F", "length_ang": 1.643, "bond_order": 0.57, "charge": -0.59, "hydrogen_bonds_accepted": 0, "angle_from_the_leaving_atom": 84}, {"atoms": "Si2–O4", "group": "O(Si)", "length_ang": 1.646, "bond_order": 0.69, "charge": -1.02, "hydrogen_bonds_accepted": 0, "angle_from_the_leaving_atom": 89}, {"atoms": "Si2–O10", "group": "OH", "length_ang": 1.643, "bond_order": 0.76, "charge": -0.92, "hydrogen_bonds_accepted": 0, "angle_from_the_leaving_atom": 91}], "other_changing_bonds": [{"atoms": "O6–H23", "length_ang": 1.166, "bond_order": 0.46}, {"atoms": "O9–H23", "length_ang": 1.253, "bond_order": 0.38}]}, "the products' complex"], "barrier_at_25_C_kJ_per_mol": {"ωB97M-V": 45.4, "PBE0-D3(BJ)": 45.7, "r²SCAN-D4": 38.7, "LC-ωPBE-D3(BJ)": 43.6, "CCSD(T)": 57.7, "ωB97M-V in C-PCM": 57.0}}, "net_reaction": {"about": "That bond's reaction with the neutral reagent, between separate molecules in the continuum with no explicit water, each at 1 mol/L but for water, which is pure. Against eight measured equilibria, ωB97M-V's net reactions are 28 kJ/mol (109%) too favourable for the four in which HF replaces a borate's OH, and 6 (47%) off on average for the rest.", "smiles": "F[Si](F)(O[SiH3])O[SiH3] + O >> O[SiH3] + O[Si](F)(F)O[SiH3]", "free_energy_at_25_C_kJ_per_mol": {"ωB97M-V": 6.5, "PBE0-D3(BJ)": 7.6, "r²SCAN-D4": 5.5, "LC-ωPBE-D3(BJ)": 9.4, "CCSD(T)": 9.1, "ωB97M-V in C-PCM": 7.0}, "energy_without_thermal_terms_by_ωB97M-V_kJ_per_mol": 17.1}, "starts_in_the_search": 9949, "series": ["Si–OSiH₃, with F or OSiH₃ on the centre, in which what changes is the number of OSiH₃ groups on the centre", "Si(OSiH₃)–OSiH₃, with OH or F on the centre, in which what changes is the number of F groups on the centre", "Si(OSiH₃)F₂–OSiH₃ with each etchant"], "structures_ang": {"the separate cluster": ["F 0.261 2.665 0.626", "Si -0.542 1.388 0.104", "F -1.991 1.951 -0.260", "O 0.155 0.840 -1.214", "Si 0.895 -0.224 -2.245", "O -0.681 0.331 1.283", "Si -0.407 -1.057 2.145", "H 0.279 -0.064 -3.579", "H 0.693 -1.600 -1.737", "H 2.336 0.105 -2.293", "H 0.588 -1.880 1.422", "H 0.105 -0.674 3.479", "H -1.691 -1.781 2.269"], "the reactants' complex": ["F -0.539 -1.473 -3.293", "Si -0.091 -0.959 -1.844", "F -1.316 -0.042 -1.393", "O 0.037 -2.244 -0.911", "Si 0.530 -3.011 0.473", "O 1.235 -0.097 -2.046", "Si 2.685 0.475 -1.482", "O -2.002 -0.137 1.979", "O -0.309 2.672 -0.057", "O -2.897 2.093 0.652", "O 0.484 0.215 0.910", "H 1.900 -2.584 0.828", "H 0.514 -4.460 0.173", "H -0.417 -2.715 1.569", "H 3.608 0.508 -2.638", "H 3.210 -0.434 -0.440", "H 2.500 1.838 -0.944", "H -2.427 0.635 1.527", "H -2.428 -0.920 1.599", "H 0.117 3.388 0.437", "H 0.087 1.840 0.301", "H -1.997 2.417 0.398", "H -3.263 2.780 1.230", "H -0.377 0.031 1.365", "H 1.155 0.181 1.607"], "saddle 1": ["F 1.012 -2.475 -1.818", "Si 0.902 -1.399 -0.633", "F 2.134 -1.966 0.280", "O -0.335 -1.575 0.380", "Si -0.826 -1.904 1.923", "O 1.471 0.088 -0.937", "Si 1.503 1.259 -2.123", "O -1.045 1.776 1.598", "O 1.675 1.323 1.699", "O -0.769 -0.675 -2.068", "O -2.385 0.840 -0.580", "H -2.215 -1.420 2.063", "H 0.058 -1.218 2.893", "H -0.774 -3.368 2.146", "H 0.280 2.086 -2.057", "H 1.650 0.631 -3.453", "H 2.687 2.095 -1.822", "H -0.078 1.590 1.679", "H -1.432 1.491 2.439", "H 1.924 0.661 2.363", "H 1.828 0.884 0.842", "H -1.284 -1.411 -2.431", "H -1.417 -0.119 -1.550", "H -1.883 1.170 0.209", "H -2.680 1.638 -1.044"], "intermediate 1": ["F 1.990 -2.062 0.327", "Si 0.503 -1.443 -0.209", "F -0.231 -2.852 0.156", "O 0.464 -0.248 0.919", "Si 1.434 0.344 2.112", "O 1.057 -1.146 -1.729", "Si 2.521 -1.221 -2.491", "O -2.042 2.219 1.003", "O -1.235 1.609 -1.586", "O -1.178 -0.895 -0.820", "O -2.948 -0.411 1.055", "H 2.754 0.746 1.569", "H 1.625 -0.660 3.186", "H 0.748 1.534 2.668", "H 3.523 -0.385 -1.788", "H 3.005 -2.620 -2.566", "H 2.316 -0.698 -3.861", "H -1.317 2.394 1.626", "H -2.674 2.942 1.145", "H -1.471 1.967 -0.698", "H -0.361 1.978 -1.788", "H -1.873 -0.828 -0.090", "H -1.160 0.033 -1.218", "H -2.760 -0.832 1.908", "H -2.691 0.535 1.169"], "saddle 2": ["F 0.720 -0.139 1.585", "Si 0.579 -0.394 -0.121", "F 0.335 -0.651 -1.798", "O 1.355 -1.855 -0.003", "Si 2.063 -2.680 1.235", "O 1.459 0.976 -0.442", "Si 2.211 2.105 0.491", "O -2.244 0.100 2.423", "O -1.252 0.542 -3.623", "O -2.814 0.023 -1.633", "O -1.106 -0.290 0.052", "H 2.634 -3.918 0.653", "H 3.157 -1.893 1.855", "H 1.075 -3.053 2.277", "H 3.260 1.495 1.344", "H 1.243 2.833 1.348", "H 2.849 3.071 -0.435", "H -2.319 0.307 -2.478", "H -3.083 0.580 2.341", "H -1.064 1.482 -3.773", "H -0.497 0.206 -3.091", "H -1.707 0.644 3.022", "H -3.375 0.771 -1.362", "H -1.998 -0.134 -0.832", "H -1.481 -0.128 0.964"], "intermediate 2": ["F 1.826 0.231 -1.254", "Si 0.258 -0.262 -0.695", "F -1.256 -0.790 -0.099", "O -0.145 -0.789 -2.214", "Si 0.608 -0.813 -3.679", "O -0.098 1.309 -0.234", "Si 0.594 2.753 -0.668", "O 0.998 -1.264 0.450", "O -0.789 1.242 2.539", "O -2.122 -2.380 1.962", "O -0.020 -1.189 2.825", "H 1.841 -1.636 -3.641", "H 0.943 0.556 -4.140", "H -0.345 -1.422 -4.639", "H 0.701 2.866 -2.141", "H -0.309 3.812 -0.157", "H 1.929 2.923 -0.049", "H 1.967 -1.241 0.421", "H 0.480 -1.276 1.938", "H -0.637 1.341 1.573", "H -0.236 1.921 2.957", "H -2.971 -2.091 2.334", "H -2.026 -1.891 1.117", "H -0.885 -1.711 2.651", "H -0.306 -0.201 2.841"], "saddle 3": ["F -0.197 2.720 0.371", "Si -0.728 1.406 -0.443", "F -2.019 2.312 -1.078", "O -0.116 1.075 -1.943", "Si -0.518 1.330 -3.522", "O 0.668 0.475 0.252", "Si 1.748 -0.462 -0.624", "O -1.758 0.366 0.355", "O 0.240 -1.961 3.224", "O 0.838 0.489 2.656", "O -1.330 -2.254 1.043", "H -0.527 2.778 -3.836", "H 0.516 0.653 -4.339", "H -1.847 0.747 -3.827", "H 2.612 0.367 -1.491", "H 1.042 -1.496 -1.410", "H 2.584 -1.117 0.411", "H 0.779 0.497 1.450", "H -2.700 0.560 0.233", "H -0.309 -2.162 2.417", "H 1.005 -2.554 3.172", "H 0.662 -0.473 2.949", "H 1.737 0.719 2.943", "H -0.914 -2.694 0.286", "H -1.468 -1.320 0.754"], "intermediate 3": ["F -0.192 2.774 0.327", "Si -0.773 1.462 -0.445", "F -2.048 2.352 -1.097", "O -0.149 1.055 -1.912", "Si -0.508 1.241 -3.514", "O 0.660 0.510 0.272", "Si 1.763 -0.424 -0.613", "O -1.771 0.451 0.415", "O 0.276 -2.087 3.173", "O 0.832 0.483 2.750", "O -1.340 -2.217 0.986", "H -0.480 2.675 -3.888", "H 0.532 0.507 -4.269", "H -1.842 0.671 -3.816", "H 2.587 0.432 -1.486", "H 1.053 -1.469 -1.374", "H 2.608 -1.043 0.433", "H 0.756 0.517 1.332", "H -2.717 0.640 0.322", "H -0.280 -2.220 2.361", "H 1.053 -2.652 3.046", "H 0.686 -0.478 2.994", "H 1.723 0.708 3.060", "H -0.945 -2.618 0.197", "H -1.483 -1.271 0.748"], "saddle 4": ["F 0.195 -0.648 3.048", "Si -0.018 -0.390 1.441", "F 1.033 -1.520 0.951", "O -1.585 -0.794 1.310", "Si -2.902 -1.263 2.195", "O -0.298 -0.225 -0.784", "Si -1.803 -0.121 -1.498", "O 3.528 -0.905 -0.430", "O 0.765 2.695 -0.777", "O 0.480 1.141 1.387", "O 1.896 0.522 -2.051", "H -4.052 -1.306 1.267", "H -3.157 -0.285 3.279", "H -2.663 -2.605 2.775", "H -2.497 -1.424 -1.424", "H -2.616 0.928 -0.844", "H -1.579 0.241 -2.919", "H 2.843 -1.201 0.194", "H 4.144 -0.381 0.107", "H 1.359 3.433 -0.573", "H 1.284 2.092 -1.353", "H 0.508 0.012 -1.330", "H 0.529 1.680 0.552", "H 2.590 0.032 -1.539", "H 2.019 0.289 -2.984"], "the products' complex": ["F 2.729 0.763 -2.368", "Si 1.428 0.581 -1.454", "F 0.226 0.608 -2.511", "O 1.496 -0.826 -0.722", "Si 1.470 -2.420 -0.297", "O -1.846 0.050 0.114", "Si -2.417 -0.970 -1.056", "O -1.440 2.641 -0.340", "O -0.497 -0.285 2.468", "O 1.479 1.507 2.062", "O 1.265 1.835 -0.470", "H 1.254 -3.244 -1.507", "H 0.375 -2.632 0.674", "H 2.773 -2.747 0.323", "H -1.325 -1.822 -1.584", "H -3.443 -1.850 -0.447", "H -3.013 -0.191 -2.169", "H -1.759 1.030 -0.064", "H -1.635 3.186 0.438", "H -0.191 -1.202 2.537", "H -0.996 -0.244 1.616", "H 0.799 0.809 2.270", "H 2.332 1.127 2.326", "H -0.462 2.585 -0.378", "H 1.397 1.711 0.538"], "saddle 5": ["F 2.805 -1.934 -1.984", "Si 1.509 -1.092 -1.334", "F 0.828 -0.950 -2.823", "O 1.030 -2.364 -0.407", "Si -0.310 -2.978 0.325", "O -0.032 -0.117 -0.741", "Si -1.269 0.510 -1.680", "O 1.813 2.462 0.616", "O 0.101 0.620 1.557", "O 2.496 0.089 -0.760", "O -2.318 1.432 2.343", "H -0.030 -4.401 0.629", "H -1.488 -2.891 -0.572", "H -0.605 -2.262 1.589", "H -2.180 1.194 -0.732", "H -0.742 1.488 -2.658", "H -1.993 -0.576 -2.374", "H 0.677 1.416 1.447", "H 1.426 3.212 0.136", "H -0.792 0.931 1.883", "H 2.581 2.827 1.084", "H 2.131 0.894 -0.340", "H -0.003 0.213 0.377", "H -2.856 1.510 1.538", "H -2.779 0.768 2.881"]}, "run_times": ["search by a learned potential (OrbMol-v2) plus a model of solvation (25 atoms): 803 s on 32 vCPUs (AMD EPYC).", "convergence of saddles, with the descents to their ends, by B3LYP-D4 in C-PCM water, in PySCF, 5 runs (25 atoms): 484 to 720 s each on 8 vCPUs (AMD EPYC, Intel Xeon).", "relaxation of the lowest candidates by B3LYP-D4 in C-PCM water, in PySCF, 5 runs (25 atoms): 272 to 465 s each on 8 vCPUs (AMD EPYC, Intel Xeon).", "vibrations by B3LYP-D4 in C-PCM water, in PySCF, 11 runs (13 to 25 atoms): 110 to 941 s each on 16 vCPUs (AMD EPYC, Intel Xeon).", "search by a learned potential (OrbMol-v2) plus a model of solvation, 2 runs (12 to 13 atoms): 125 to 287 s each on 16 vCPUs (AMD EPYC).", "relaxation of the lowest candidates by B3LYP-D4 in C-PCM water, in PySCF, 5 runs (3 to 13 atoms): 17 to 294 s each on 4 vCPUs (AMD EPYC).", "vibrations by B3LYP-D4 in C-PCM water, in PySCF, 4 runs (3 to 12 atoms): 7 to 235 s each on 4 vCPUs (AMD EPYC, Intel Xeon).", "search by a learned potential (OrbMol-v2) plus a model of solvation, 3 runs (3 to 10 atoms): 10 to 237 s each on 4 vCPUs (AMD EPYC, Intel Xeon).", "def2-TZVPD single points in PySCF, in four functionals in SMD water, and in ωB97M-V also in C-PCM and a vacuum, 15 runs (3 to 25 atoms): 18 to 1,340 s each on 4 vCPUs (AMD EPYC, Intel Xeon)."]}